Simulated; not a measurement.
{"formula": "MgIrP", "space_group": "Pnma", "property": "Bader charges", "method": {"name": "r²SCAN, with Bader's analysis of the density", "program": "our DFT code", "known_error": "In our tests on over 100 crystals, our DFT code's and VASP's mean charges of an element differed by 0.01 e in the median, and by about 0.3 e at most, in perchlorates, where our DFT code's match a calculation with all the electrons."}, "notes": ["A Bader charge is not an oxidation state: in a salt it's usually smaller, and in an alloy it also counts how the atoms share the space.", "Our own script averages the atoms' charges, and gives any maximum of the density on a bond between two like atoms of a non-metal or metalloid to those atoms.", "Electrons between the atoms, as in an electride, count as an atom's unless the density has a maximum there.", "The values leave out spin–orbit coupling."], "values": {"mean_charges_e": {"Mg": 1.67, "Ir": -1.05, "P": -0.62}, "mean_basin_volumes_Å3": {"Mg": 5.4, "Ir": 22.0, "P": 17.0}}, "structure": {"cell": {"a": 6.392, "b": 3.882, "c": 7.158}, "sites": [["Mg", "4c", 0.0188, 0.25, 0.1712], ["Ir", "4c", 0.1593, 0.25, 0.5644], ["P", "4c", 0.2915, 0.25, 0.8703]], "relaxed_in": "r²SCAN", "starting_structure": "a calculated one from the Open Quantum Materials Database"}, "ground_state": {"method": "r²SCAN", "program": "our DFT code", "energy_above_hull_meV_per_atom": 22, "magnetic_order": "none"}, "run_times": {"this_property": ["Our DFT code, r²SCAN single point with Bader charges (12 atoms, 500 k-points): 36 s on 4 vCPUs (Intel Xeon)."]}}